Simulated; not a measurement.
{"material": "Fm-3m ThSe(100) on Fm-3m La(100)", "family": "joints between two conductors", "design": {"substrate": "La Fm-3m", "film": "ThSe", "fit": 1}, "method": "One abrupt interface between two stoichiometric slabs in vacuum, at 0 K, with the film strained to the substrate. Indices are on the axes of each space group's standard setting. Each crystal was relaxed beforehand in r²SCAN+rVV10 in VASP. The learned potential PET-MAD ranked its faces and endings, and with D3 chose the arrangement, and but for magnetic metals and some other magnets set the film's thinning and inner displacements and each slab's far face, which DFT holds as they are. r²SCAN+rVV10 in our DFT code (PAW, 480 eV, dipole correction) relaxed up to 6 Å on each side of the interface, and the same atoms of each slab alone, for up to three pairs of endings. The values are those of the pair with the highest work of separation less the cost of its two cuts, which is the potential's less what the bare slabs gain in DFT.", "check_against_measurements": {"summary": "The works were compared with published values for 30 pairs. The 6 pairs of solid elements, whose values rest on estimated surface energies, were 0.27 J/m² off (root mean square), but the 24 of a metal on a carbide, nitride or boride, mostly measured as liquid drops and then raised by 28% (the median by which the solid metals' calculated surface energies exceed their liquids' measured surface tensions), were 1.3 J/m² too high on average, and their differences hardly beat predicting none (1.15 against 1.26 J/m²). The work functions of 41 faces, nearly all of elements, were 0.31 eV off, and 0.11 eV too low on average. Works between other compounds, and the distance, are unchecked. About a fifth of the library was added after this comparison: most of its magnets, ordered alloys and semimetals, every crystal of over 24 atoms, and those with Pr, Nd or a noble gas.", "properties": {"work of separation": {"bar": "missed, with an error in a change of 1.18 J/m², against a bar of 0.45 and 1.44 for predicting no change", "least_change_taken_as_resolved": "1.45 J/m²"}, "contact potential": {"bar": "missed, with an error in a change of 0.41 eV, against a bar of 0.30 and 0.82 for predicting no change", "least_change_taken_as_resolved": "0.45 eV"}}}, "warnings": ["Nothing tests how far the two crystals would react in time, or whether this interface could be grown. Other faces, endings or oxygen contents can give very different values."], "substrate": {"formula": "La", "space_group": "Fm-3m", "lattice_lengths_A": [5.255, 5.255, 5.255], "face": "(100)", "cells_in_the_ending": 1, "outer_planes_before_relaxing": "La, La at 2.6 Å", "bare_work_function_eV": 2.82}, "film": {"formula": "ThSe", "space_group": "Fm-3m", "lattice_lengths_A": [5.926, 5.926, 5.926], "face": "(100)", "cells_in_the_ending": 1, "outer_planes_before_relaxing": "ThSe, ThSe at 3.0 Å", "on_the_relaxed_bare_face": "each element's outermost atom lies at a depth of 0.0 Å for Se and 0.6 Å for Th", "note": "The lattice lengths are the unstrained crystal's, and the bare levels the strained film's.", "bare_work_function_eV": 2.72}, "fit": "4 cells of ThSe(100) on 5 of La(100), with [01-1] along [01-3], in 69.0 Å² and 57 atoms; the film is strained by −0.9% and −0.9% in the plane and +0.6% along its normal", "values": {"work_of_separation_J_per_m2": 1.23, "shortest_distance_across_A": 2.95, "contact_potential_eV": -0.1}, "standard_errors": {}, "definitions": {"work_of_separation_J_per_m2": "The energy to part the interface into two relaxed slabs, with the film still strained.", "shortest_distance_across_A": "The shortest distance between an atom of the substrate and one of the film.", "contact_potential_eV": "The film's work function less the substrate's, on the bare faces that join."}, "search": ["the learned potential PET-MAD, with D3's dispersion, relaxed 32 placings, and has a work of separation of 1.30 J/m² for this one", "ThSe ends, before relaxing and in one cell of its face, in ThSe, ThSe at 3.0 Å"], "other_endings": [], "bonding": "shortest distance across 2.95 Å (Se–La, the film's atom first); contacts within 1.17 times their covalent radii and 0.7 Å of both atoms' shortest: Se–La 13.0 per nm² at 2.95–3.41 Å, Th–La 5.8 per nm² at 3.66–3.67 Å", "structure": {"cell_A": [[3.716, 7.431, 0.0], [-7.431, 3.716, 0.0], [0.0, 0.0, 35.84]], "symbols": "La La La La La La La La La La La La La La La La La La La La La La La La La Th Se Th Se Th Se Th Se Th Se Th Se Th Se Th Se Th Se Th Se Th Se Th Se Th Se Th Se Th Se Th Se", "substrate_atoms": 25, "positions_from_the_learned_potential_A": [[-3.71, 3.7, 6.62], [-1.85, 5.56, 8.96], [-3.72, 3.72, 11.68], [-1.89, 5.69, 14.26], [-3.92, 3.16, 16.83], [-3.71, 7.41, 6.62], [-1.85, 9.28, 8.96], [-3.72, 7.43, 11.68], [-1.98, 9.29, 14.24], [-3.73, 7.42, 16.96], [-3.71, 11.13, 6.62], [-5.57, 5.56, 8.96], [-7.43, 3.72, 11.68], [-5.51, 5.58, 14.26], [0.13, 0.6, 16.81], [0.0, 3.7, 6.62], [1.86, 5.56, 8.96], [0.0, 3.72, 11.68], [1.88, 5.51, 14.26], [-0.59, 3.91, 16.81], [0.0, 7.41, 6.62], [-1.85, 1.85, 8.96], [0.0, 7.43, 11.68], [-1.92, 1.85, 13.94], [0.53, 7.28, 16.82], [-5.62, 3.72, 28.58], [2.74, 6.5, 29.22], [2.74, 6.54, 26.11], [-5.62, 3.76, 25.71], [-5.63, 3.75, 22.57], [2.73, 6.54, 23.11], [2.71, 6.58, 20.12], [-5.62, 3.73, 19.48], [-3.76, 7.43, 28.58], [0.88, 2.79, 29.22], [0.88, 2.83, 26.11], [-3.77, 7.47, 25.71], [-3.73, 7.46, 22.75], [0.88, 2.83, 23.09], [0.83, 2.76, 20.11], [-3.78, 7.46, 19.84], [-1.9, 1.86, 28.58], [-0.98, 8.36, 29.22], [-0.98, 8.4, 26.11], [-1.91, 1.9, 25.71], [-1.88, 1.89, 22.48], [-0.94, 8.41, 23.1], [-0.94, 8.41, 20.12], [-1.91, 1.88, 19.13], [-0.05, 5.57, 28.58], [-2.83, 4.65, 29.22], [-2.84, 4.68, 26.11], [-0.05, 5.61, 25.71], [-0.06, 5.62, 22.58], [-2.83, 4.65, 23.09], [-2.79, 4.63, 20.1], [-0.04, 5.59, 19.48]], "relaxed_positions_A": [[-3.71, 3.7, 6.62], [-1.85, 5.56, 8.96], [-3.72, 3.72, 11.68], [-1.84, 5.57, 14.23], [-3.86, 3.24, 16.94], [-3.71, 7.41, 6.62], [-1.85, 9.28, 8.96], [-3.72, 7.43, 11.68], [-1.87, 9.34, 14.22], [-3.73, 7.43, 16.9], [-3.71, 11.13, 6.62], [-5.57, 5.56, 8.96], [-7.43, 3.72, 11.68], [-5.59, 5.53, 14.22], [0.08, 0.52, 16.94], [0.0, 3.7, 6.62], [1.86, 5.56, 8.96], [0.0, 3.72, 11.68], [1.83, 5.61, 14.24], [-0.51, 3.85, 16.94], [0.0, 7.41, 6.62], [-1.85, 1.85, 8.96], [0.0, 7.43, 11.68], [-1.89, 1.85, 14.01], [0.46, 7.34, 16.93], [-5.6, 3.7, 28.62], [2.76, 6.49, 29.26], [2.76, 6.53, 26.15], [-5.6, 3.74, 25.74], [-5.6, 3.75, 22.73], [2.76, 6.56, 23.18], [2.7, 6.51, 20.13], [-5.61, 3.73, 19.63], [-3.74, 7.42, 28.62], [0.9, 2.78, 29.26], [0.9, 2.81, 26.15], [-3.74, 7.46, 25.74], [-3.76, 7.46, 22.82], [0.88, 2.82, 23.18], [0.92, 2.78, 20.14], [-3.73, 7.46, 19.85], [-1.88, 1.85, 28.62], [-0.95, 8.35, 29.26], [-0.96, 8.39, 26.15], [-1.89, 1.89, 25.74], [-1.89, 1.89, 22.66], [-0.95, 8.4, 23.17], [-0.95, 8.43, 20.13], [-1.88, 1.88, 19.35], [-0.02, 5.56, 28.62], [-2.81, 4.63, 29.26], [-2.82, 4.67, 26.15], [-0.03, 5.6, 25.74], [-0.02, 5.61, 22.73], [-2.81, 4.67, 23.17], [-2.79, 4.66, 20.13], [-0.04, 5.59, 19.63]], "largest_force_eV_per_A": 0.075}, "run_times": ["structure search with the learned potential PET-MAD and D3 (57 atoms): 85 s on 16 vCPUs (Intel Xeon).", "r²SCAN+rVV10 relaxation of a slab in our DFT code, 2 runs (32 to 57 atoms): 35 to 171 s each on 16 vCPUs (AMD EPYC).", "r²SCAN+rVV10 single point of a slab in our DFT code, 3 runs (25 to 57 atoms): 38 to 163 s each on 16 vCPUs (AMD EPYC, Intel Xeon).", "r²SCAN+rVV10 relaxation of a slab in our DFT code (25 atoms): 123 s on 16 vCPUs (AMD EPYC)."]}